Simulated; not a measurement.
{"formula": "Pd3TlH", "space_group": "Pm-3m", "property": "phonon spectrum", "method": {"name": "harmonic phonons by finite displacements in r²SCAN", "program": "The DFT code for the forces and phonopy 4.13 for the interpolation, with our own scripts for the force constants and sums", "known_error": "In our tests on crystals that r²SCAN makes metals without moments, the entropy at 298 K was typically 2% from the measured one and at worst 13% too low (13 crystals), the highest optical frequency at Γ, without any longitudinal shift, typically 4% and at worst 14% (14), and the zone's boundary wasn't tested."}, "notes": ["The force constants are from frozen waves at 5 distinct wavevectors, on a superlattice that is at least 11 Å across.", "The electrons are smeared by 0.15 eV, which weakens any anomaly that comes from the Fermi surface.", "The sums over the modes are given whether or not the crystal survives to each temperature, and leave out anharmonicity, thermal expansion and the electrons' part.", "The k-points can move a metal's low modes far: in our tests a denser mesh raised one by half in one metal, and made a large imaginary one real in another.", "An instability that the Fermi surface causes between the calculated wavevectors could be missed, as could a weak one to a uniform strain.", "The Debye temperature is that of a Debye spectrum with the same mean frequency, and can lie far from the usual one, which rests on the sound waves.", "The dispersion's lines are in the reciprocal axes of the conventional cell, and run from Γ up to the wave that doubles the primitive cell. A point with * is interpolated, which is least sure for the lowest branches, and can make a real mode imaginary.", "The vibrations are calculated without spin–orbit coupling, which can shift them with such heavy atoms."], "values": {"has_imaginary_modes": false, "highest_frequency_cm-1": 455, "optical_frequencies_at_gamma_cm-1": [98, 98, 98, 120, 120, 120, 175, 175, 175, 371, 371, 371], "frequencies_at_zone_boundary_cm-1": {"R": [69, 69, 69, 74, 74, 74, 84, 84, 172, 172, 172, 206, 448, 448, 448], "X": [71, 71, 79, 79, 108, 119, 125, 133, 133, 135, 155, 155, 375, 375, 447], "M": [72, 72, 75, 79, 89, 115, 115, 123, 139, 139, 158, 175, 367, 453, 453]}, "dispersion_cm-1": {"(ζ, 0, 0)": {"ζ = 0": [0, 0, 0, 98, 98, 98, 120, 120, 120, 175, 175, 175, 371, 371, 371], "ζ = 1/8*": [22, 22, 38, 98, 98, 100, 120, 120, 120, 172, 173, 173, 373, 373, 384], "ζ = 1/4*": [42, 42, 72, 96, 96, 106, 119, 122, 122, 164, 168, 168, 375, 375, 413], "ζ = 3/8*": [59, 59, 88, 88, 98, 114, 119, 128, 128, 150, 160, 160, 375, 375, 438], "ζ = 1/2": [71, 71, 79, 79, 108, 119, 125, 133, 133, 135, 155, 155, 375, 375, 447]}, "(ζ, ζ, 0)": {"ζ = 0": [0, 0, 0, 98, 98, 98, 120, 120, 120, 175, 175, 175, 371, 371, 371], "ζ = 1/8*": [23, 30, 55, 97, 99, 102, 117, 119, 123, 168, 171, 173, 374, 382, 391], "ζ = 1/4*": [43, 57, 91, 93, 101, 105, 106, 118, 138, 154, 159, 171, 377, 409, 426], "ζ = 3/8*": [60, 79, 81, 85, 88, 105, 116, 129, 141, 142, 153, 172, 372, 440, 448], "ζ = 1/2": [72, 72, 75, 79, 89, 115, 115, 123, 139, 139, 158, 175, 367, 453, 453]}, "(ζ, ζ, ζ)": {"ζ = 0": [0, 0, 0, 98, 98, 98, 120, 120, 120, 175, 175, 175, 371, 371, 371], "ζ = 1/8*": [31, 31, 67, 97, 97, 106, 114, 122, 122, 167, 167, 174, 383, 383, 397], "ζ = 1/4": [54, 54, 88, 88, 97, 100, 119, 119, 128, 157, 157, 181, 411, 411, 437], "ζ = 3/8*": [67, 67, 79, 79, 80, 82, 94, 94, 160, 166, 166, 197, 437, 437, 450], "ζ = 1/2": [69, 69, 69, 74, 74, 74, 84, 84, 172, 172, 172, 206, 448, 448, 448]}}, "density_of_states": {"bin_width_cm-1": 25, "percent_of_modes": [0, 2, 11, 23, 14, 11, 15, 3, 0, 0, 0, 0, 0, 0, 1, 7, 4, 6, 3]}, "mean_frequency_cm-1": 172, "mean_frequency_by_element_cm-1": {"Pd": 120, "Tl": 89, "H": 414}, "debye_temperature_of_the_mean_frequency_K": 331, "widest_gap_cm-1": 161, "branch_groups": [{"branches": 12, "range_cm-1": [0, 206], "kinetic_energy_percent": {"Pd": 75, "Tl": 25}}, {"branches": 3, "range_cm-1": [367, 455], "kinetic_energy_percent": {"H": 100}}], "zero_point_energy_meV_per_atom": 32.1, "vibrational_free_energy_meV_per_atom": {"50 K": 31, "100 K": 26, "200 K": 4, "298 K": -28, "600 K": -170, "1000 K": -417}, "vibrational_entropy_J_per_K_mol_atoms": {"50 K": 4.9, "100 K": 14.0, "200 K": 27.3, "298 K": 36.1, "600 K": 52.8, "1000 K": 65.4}, "isochoric_heat_capacity_J_per_K_mol_atoms": {"50 K": 9.5, "100 K": 16.4, "200 K": 21.3, "298 K": 23.0, "600 K": 24.4, "1000 K": 24.7}, "isochoric_specific_heat_at_298_K_J_per_g_K": 0.22, "mean_on_site_force_constant_N_per_m": {"Pd": 99, "Tl": 109, "H": 10}, "rms_displacement_along_one_axis_at_298_K_Å": {"Pd": 0.087, "Tl": 0.081, "H": 0.237}, "rms_displacement_along_one_axis_at_0_K_Å": {"Pd": 0.039, "Tl": 0.032, "H": 0.202}}, "structure": {"cell": {"a": 4.091}, "sites": [["Pd", "3c", 0, 0.5, 0.5], ["Tl", "1a", 0, 0, 0], ["H", "1b", 0.5, 0.5, 0.5]], "relaxed_in": "r²SCAN", "starting_structure": "a calculated one from the Materials Project"}, "ground_state": {"method": "r²SCAN", "program": "dft", "energy_above_hull_meV_per_atom": 0, "magnetic_order": "none"}, "notes_on_the_results": {"notes": ["The zone's boundary is listed only where a wave doubles the cell. The softest mode there has 84% of its kinetic energy on Tl and 16% on Pd. Tl moves furthest."]}, "run_times": {"this_property": ["r²SCAN single point (5 atoms, 12×12×12 k-mesh): 10 s on 4 vCPUs (Intel Xeon).", "r²SCAN single point, 11 runs: from 20 s (5 atoms, 12×12×12 k-mesh) to 2.3 min (20 atoms, 432 k-points) on 16 vCPUs (Intel Xeon), summing to 9.1 min.", "phonopy, phonon spectrum and thermal properties from given force constants (5 atoms): 1 s on 4 vCPUs (AMD EPYC).", "phonopy, phonon density of states from given force constants (5 atoms): 1 s on 4 vCPUs (AMD EPYC).", "phonopy, phonon dispersion from given force constants (5 atoms): 2 s on 4 vCPUs (AMD EPYC).", "Together these used 2.4 vCPU-hours."]}}